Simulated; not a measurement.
{"formula": "NaLiFeCl5", "space_group": "C2/c", "property": "magnetic ground state among collinear orders", "method": {"name": "r²SCAN+U+rVV10 (U = 2.5 eV on Fe)", "program": "dft", "known_error": "On oxides and halides with a U in our tests, it told rightly whether a magnet has a net moment or is an antiferromagnet in 158 of 184, missed measured ordered moments by 0.3 μB on average, and gave an order to 10 of 11 that really have none. Its competing phases and elements may have used any of our builds. Put on one zero, their energies agreed within 0.13 meV per atom in nine of ten, but about one magnetic run in fifty ended in another state."}, "notes": ["The moments are spins alone, and a site's is that within a sphere whose radius is about 0.4 of its atom's shortest bond.", "A label such as Cl2 counts that element's sites, in the structure's order.", "In our tests on five chlorides and bromides, the gap in r²SCAN with a U was up to 1.5 eV too narrow."], "caution": "Some of these results are doubtful; see the notes after them.", "values": {"magnetic_order": "antiferromagnetic", "kind_of_order_is_decided_in_this_method": true, "net_moment_μB_per_formula_unit": 0.0, "site_moments_μB": {"Fe": [3.89, -3.89], "Cl2": [0.14, -0.14], "Cl3": [0.14, -0.14]}, "list_of_orders": [{"order": "the ground state's order (spins opposed in all of the Fe–Fe pairs at 5.22 Å and none at 5.64 Å)", "energy_meV_per_magnetic_atom": -5.4}, {"order": "spins opposed in half of the Fe–Fe pairs at 5.22 Å and half at 5.64 Å", "energy_meV_per_magnetic_atom": -4.4}, {"order": "spins opposed in none of the Fe–Fe pairs at 5.22 Å and all at 5.64 Å", "energy_meV_per_magnetic_atom": -3.6}, {"order": "spins opposed in half of the Fe–Fe pairs at 5.22 Å and none at 5.64 Å", "energy_meV_per_magnetic_atom": -3.1}, {"order": "parallel spins", "energy_meV_per_magnetic_atom": 0}]}, "structure": {"cell": {"a": 8.72, "b": 10.902, "c": 8.633, "beta": 111.41}, "sites": [["Na", "4e", 0, 0.3204, 0.25], ["Li", "4a", 0, 0, 0], ["Fe", "4e", 0, 0.6662, 0.25], ["Cl", "4e", 0, 0.0772, 0.25], ["Cl", "8f", 0.1332, 0.2192, 0.6297], ["Cl", "8f", 0.1704, 0.4537, 0.9429]], "relaxed_in": "r²SCAN+U+rVV10 (U = 2.5 eV on Fe)", "starting_structure": "a calculated one from the Alexandria database"}, "ground_state": {"method": "r²SCAN+U+rVV10", "program": "dft", "energy_above_hull_meV_per_atom": 63}, "notes_on_the_results": {"notes": ["By their coarse meshes of k-points, the list's energies can be several meV off.", "Spins are opposed in all of the Fe–Fe pairs at 5.22 Å and in none at 5.64 Å. The spins form alternating (100) layers, 4.1 Å apart.", "This is the lowest state found from 16 collinear starts. The list's distances and energies, per Fe, are from rougher runs with fewer k-points, on the structure relaxed from parallel spins. With the full k-points, and relaxed only where that promised a gain, this state lies 5.4 meV per Fe below parallel spins. Relaxing this order promised next to no gain, so its structure is the one to which the parallel start relaxed. The list leaves out further states, from −3.1 up."]}}